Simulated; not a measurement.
{"formula": "InAsO4·H2O", "space_group": "P-1", "property": "orbital make-up of the electronic states", "method": {"name": "r²SCAN, with Löwdin's projections of the states", "program": "our DFT code", "known_error": "In our tests on 61 crystals, our DFT code and VASP agreed within 0.05 eV on a centre and 1 point on a share nine times in ten, but another choice of orbitals often changes a share by 10 to 60% of itself, and typically moves a centre by 0.1 eV, or by 0.3 for an early metal's d and 0.7 for a metal's p."}, "notes": ["Our DFT code projects the states on free atoms' orbitals, made orthogonal by Löwdin's method, and our own script averages over energy, so counts and shares are approximate.", "A shell's centre is the mean energy of the middle 80% of its filled states, over all its element's atoms, and its marks are the means around their 10% and 90% points. Its count includes its share of the bonds, so a formally empty shell has one too.", "What a shell has below the lowest energy that is counted, as in the 2s bands of N, O and F, is left out, so its count can be short.", "Energies are from the valence-band top, and states are counted down to −12 eV, or −17 for In 5s and As 4s. A shell may have gaps between its marks, so its centre is a mean and needn't be a level. Weight in a distant band can pull a mark far out, and the centre too.", "The shares of the highest filled and the lowest empty state are means over any states that are degenerate with them. Those within 0.3 eV can differ, since a flatter band nearby can outweigh that state.", "The rest of the states lies in shells that aren't named, such as most elements' outer s, or in no orbital, as between the atoms.", "These states are calculated without spin–orbit coupling, which would split In 5p.", "The remaining notes are on the crystal's structure and ground state.", "The gap in r²SCAN is typically 20 to 30% too narrow, by our tests."], "values": {"filled_shells": {"In 5s": {"electrons_per_atom": 0.5, "centre_eV": -5.63, "lower_mark_eV": -8.1, "upper_mark_eV": -2.7}, "In 5p": {"electrons_per_atom": 0.7, "centre_eV": -3.83, "lower_mark_eV": -6.7, "upper_mark_eV": -1.7}, "H 1s": {"electrons_per_atom": 0.4, "centre_eV": -6.9, "lower_mark_eV": -7.6, "upper_mark_eV": -3.8}, "As 4s": {"electrons_per_atom": 0.5, "centre_eV": -8.25, "lower_mark_eV": -9.9, "upper_mark_eV": -6.8}, "As 4p": {"electrons_per_atom": 1.2, "centre_eV": -4.42, "lower_mark_eV": -5.8, "upper_mark_eV": -2.5}, "O 2p": {"electrons_per_atom": 4.9, "centre_eV": -2.49, "lower_mark_eV": -6.5, "upper_mark_eV": -0.6}}, "shares_within_0.3_eV_of_the_valence_band_top_percent": {"O 2p": 97, "As 4p": 1, "the rest": 2}, "shares_within_0.3_eV_of_the_conduction_band_bottom_percent": {"In 5s": 37, "As 4s": 16, "O 2p": 15, "H 1s": 6, "In 5p": 2, "As 4p": 1, "the rest": 23}, "shares_of_the_highest_filled_state_percent": {"O 2p": 97, "As 4p": 1, "the rest": 2}, "shares_of_the_lowest_empty_state_percent": {"In 5s": 38, "As 4s": 17, "O 2p": 13, "H 1s": 7, "the rest": 24}}, "structure": {"cell": {"a": 5.522, "b": 5.707, "c": 6.715, "alpha": 98.67, "beta": 94.57, "gamma": 107.32}, "sites": [["In", "2i", 0.1328, 0.2271, 0.219], ["H", "2i", 0.3927, 0.8622, 0.2608], ["H", "2i", 0.428, 0.8834, 0.7905], ["As", "2i", 0.2367, 0.3795, 0.7432], ["O", "2i", 0.0557, 0.262, 0.5194], ["O", "2i", 0.1453, 0.1522, 0.889], ["O", "2i", 0.1831, 0.6417, 0.8548], ["O", "2i", 0.4177, 0.0416, 0.2703], ["O", "2i", 0.4459, 0.5661, 0.2607]], "relaxed_in": "r²SCAN", "starting_structure": "a measured one from the Crystallography Open Database"}, "ground_state": {"method": "r²SCAN", "program": "our DFT code", "energy_above_hull_meV_per_atom": 0, "magnetic_order": "none"}, "run_times": {"this_property": ["Our DFT code, r²SCAN single point with density of states (18 atoms, 100 k-points, 1,089-point k-mesh for the density of states): 41 s on 16 vCPUs (AMD EPYC)."]}}